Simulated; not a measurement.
{"formula": "Ba3MgSb2O9", "space_group": "P6_3/mmc", "property": "surface energy and band edges", "of": {"face": "(1 0 -1 0)", "termination": "Ba2O2 (out of Ba2Sb2O2), with 2 O at 0.93 Å, 2 Sb (out of Ba2Sb2O2) at 1.68 Å and 4 O at 2.51 Å beneath it as cut"}, "method": {"name": "r²SCAN on a slab, with HSE06 for the band edges that are marked so", "program": "dft", "known_error": "In our tests on ten faces, ionisation energies were on average 0.4 eV off in HSE06 and 0.8 in r²SCAN, and up to 1.1 and 1.7 too low (MgO), and seven faces' affinities 0.3 and 0.4 eV off on average, and up to 0.9 and 1.2; the surface energy is untested."}, "notes": ["The band edges are the crystal's own, and leave out the face's states in the gap.", "The cut isn't flat, but goes round some atoms.", "The cut breaks 37.8 Ba–O (2.93 to 3.00 Å) and 4.7 Mg–O (2.10 Å) bonds per nm², for the two new faces together.", "The slab is bare and stoichiometric. A learned potential (PET-OMat) chose its cut and starting positions, from which r²SCAN relaxed it, with its middle held. A reconstruction may have been missed.", "The values leave out spin–orbit coupling.", "The remaining notes are on the crystal's structure and ground state.", "The gap in r²SCAN is typically 20 to 30% too narrow, by our tests."], "caution": "Some of these results are doubtful; see the notes after them.", "structure": {"cell": {"a": 5.859, "c": 14.459}, "sites": [["Ba", "2b", 0, 0, 0.25], ["Ba", "4f", "1/3", "2/3", 0.0891], ["Mg", "2a", 0, 0, 0], ["Sb", "4f", "1/3", "2/3", 0.6512], ["O", "6h", 0.5185, 0.037, 0.25], ["O", "12k", 0.1692, 0.3384, 0.5837]], "relaxed_in": "r²SCAN", "starting_structure": "a measured one from the Crystallography Open Database", "slab": {"atoms": 120, "thickness_A": 20.3, "surface_cell": {"a": 5.86, "b": 14.46, "gamma": 90.0}}}, "values": {"surface_energy_J_per_m2": 1.15, "ionisation_energy_eV": 4.79, "electron_affinity_eV": 0.99, "ionisation_energy_hse06_eV": 5.55, "electron_affinity_hse06_eV": 0.73, "gap_at_face_eV": 3.19, "filled_surface_states_above_valence_top_eV": 0.45, "empty_surface_states_below_conduction_bottom_eV": 0.16, "tensile_surface_stress_averaged_over_directions_N_per_m": 1.7, "outer_atoms_move_out_from_slab_middle_A": {"O": 0.02, "Ba": -0.21}}, "ground_state": {"method": "r²SCAN", "program": "dft", "energy_above_hull_meV_per_atom": 0, "magnetic_order": "none"}, "notes_on_the_results": {"notes": ["The lowest of the face's empty states lies only 1.15 eV under the vacuum level, and so may reach well outside the face.", "Another cut of this face gives 1.07 J/m²."]}, "run_times": {"this_property": ["The learned potential PET-OMat, first guess at the structure, which DFT may not use (30 atoms): 9 s on 4 vCPUs (AMD EPYC).", "The learned potential PET-OMat, screening and relaxations of candidate slabs, 6 runs: from 85 s (at most 128 atoms, 1 face) to 5.5 min (at most 128 atoms, 9 faces) on 16 vCPUs, summing to 20 min.", "r²SCAN relaxation in a fixed cell, 8 runs (cell with vacuum): from 33 s (60 atoms, 6 k-points, 7 steps) to 2.0 min (120 atoms, 6 k-points, 6 steps) on 16 vCPUs (AMD EPYC), summing to 9.4 min.", "r²SCAN single point, 18 runs: from 16 s (90 atoms, 3 k-points, cell with vacuum) to 14 min (150 atoms, 40 k-points, cell with vacuum) on 16 vCPUs, summing to 45 min.", "r²SCAN single point, 3 runs (30 atoms): from 30 s (40 k-points) to 39 s (48 k-points) on 4 vCPUs (AMD EPYC), summing to 1.7 min.", "r²SCAN single point with band energies, 4 runs (8 k-points, bands at 18 k-points, cell with vacuum): from 2.4 min (120 atoms) to 4.4 min (150 atoms) on 16 vCPUs (AMD EPYC), summing to 14 min.", "r²SCAN single point with band energies (30 atoms, 32 k-points, bands at 1 k-point): 17 s on 4 vCPUs (AMD EPYC).", "HSE06 single point with band energies (30 atoms, 32 k-points, bands at 1 k-point): 40 s on 16 vCPUs (AMD EPYC).", "HSE06 single point, 4 runs (cell with vacuum): from 94 s (60 atoms, 6 k-points) to 3.0 min (90 atoms, 3 k-points) on 16 vCPUs (AMD EPYC), summing to 9.0 min.", "Together these used 26 vCPU-hours.", "These runs were for 6 cuts of its faces together."]}}